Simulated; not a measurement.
{"formula": "Hf5B6", "space_group": "Cmmm", "property": "surface energy and work function", "of": {"face": "(0 0 1)", "terminations": ["Hf3B2, with Hf2B4 at 1.75 Å beneath it as cut", "Hf2B4, with Hf3B2 at 1.75 Å beneath it as cut"]}, "method": {"name": "r²SCAN on a slab", "program": "dft", "known_error": "In our r²SCAN tests, work functions were 0.2 eV too low on average and up to 0.7 (37 faces of 16 crystals), and five elements' mean surface energies within 21% of measurement; compounds' are untested."}, "notes": ["The surface stress is rough: in our test on one face of a metal, it went from 0.8 to 1.9 N/m with the mesh and the thickness.", "The cut breaks 47.4 Hf–B (2.48 to 2.56 Å) and 23.7 Hf–Hf (3.07 to 3.50 Å) bonds per nm², for the two new faces together.", "The slab's two sides differ, so its energy and stress are their means, and any pair of numbers is in the order of the terminations.", "The slab is bare and stoichiometric. A learned potential (PET-OMat) chose its cut and starting positions, from which r²SCAN relaxed it, with its middle held. A reconstruction may have been missed, and no other thickness was tried.", "The values leave out spin–orbit coupling."], "values": {"mean_surface_energy_J_per_m2": 3.27, "work_function_eV": [3.98, 4.27], "mean_tensile_surface_stress_averaged_over_directions_N_per_m": 2.6, "outer_atoms_move_out_from_slab_middle_A": [{"Hf": -0.05, "B": -0.19}, {"B": -0.16, "Hf": -0.01}]}, "structure": {"cell": {"a": 3.194, "b": 23.787, "c": 3.496}, "sites": [["Hf", "2a", 0, 0, 0], ["Hf", "4i", 0, 0.3874, 0], ["Hf", "4j", 0, 0.1949, 0.5], ["B", "4i", 0, 0.2712, 0], ["B", "4j", 0, 0.0788, 0.5], ["B", "4j", 0, 0.4616, 0.5]], "relaxed_in": "r²SCAN", "starting_structure": "a calculated one, made by putting other elements into a structure from the Materials Project or the Crystallography Open Database and relaxing it with the learned potential PET-OMat", "slab": {"atoms": 33, "thickness_A": 10.5, "surface_cell": {"a": 3.19, "b": 12.0, "gamma": 97.6}}}, "ground_state": {"method": "r²SCAN", "program": "dft", "energy_above_hull_meV_per_atom": 17, "magnetic_order": "none"}, "run_times": {"this_property": ["The learned potential PET-OMat, first guess at the structure, which DFT may not use (11 atoms): 12 s on 4 vCPUs (AMD EPYC).", "The learned potential PET-OMat, screening and relaxations of candidate slabs, 3 runs (at most 112 atoms): from 38 s (1 face) to 4.6 min (15 faces) on 16 vCPUs, summing to 6.5 min.", "r²SCAN relaxation in a fixed cell (11 atoms, 132 k-points, cell with vacuum, 4 steps): 55 s on 4 vCPUs (Intel Xeon 6975P-C).", "r²SCAN relaxation in a fixed cell, 3 runs (cell with vacuum): from 50 s (33 atoms, 36 k-points, 5 steps) to 4.0 min (88 atoms, 24 k-points, 6 steps) on 16 vCPUs (AMD EPYC), summing to 7.0 min.", "r²SCAN single point, 2 runs (11 atoms): 44 s (272 k-points, cell with vacuum) and 47 s (1,632 k-points) on 4 vCPUs.", "r²SCAN single point, 6 runs: from 20 s (11 atoms, 1,615 k-points) to 3.4 min (88 atoms, 51 k-points, cell with vacuum) on 16 vCPUs (AMD EPYC), summing to 8.2 min.", "Together these used 6.0 vCPU-hours.", "These runs were for 4 cuts of its faces together."]}}